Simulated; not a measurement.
{"formula": "K2VF5", "space_group": "Immm", "property": "band gap", "method": {"name": "HSE06, without phonons or spin–orbit coupling", "program": "dft", "known_error": "In our tests on 44 magnetic insulators of 3d metals, HSE06 missed the measured gap, mostly an edge of absorption, by 0.7 eV on average, and was usually too wide."}, "notes": ["Whether the gap is direct is judged in the zone of the magnetic cell, which is twice as large as the crystal's primitive cell and folds its bands.", "Excitations within a partly filled d shell can absorb light far below this gap.", "The remaining notes are on the crystal's structure and ground state.", "r²SCAN+U can choose the wrong magnetic order, or give one to a crystal that really has none."], "values": {"band_gap_eV": 3.74, "gap_type": "direct", "least_direct_gap_eV": 3.74, "sizes_of_the_largest_moments_within_atomic_spheres_μB": {"V": 1.53}}, "structure": {"cell": {"a": 4.028, "b": 5.904, "c": 11.104}, "sites": [["K", "4i", 0, 0, 0.331], ["V", "2a", 0, 0, 0], ["F", "2b", 0, 0.5, 0.5], ["F", "8l", 0, 0.2275, 0.1235]], "relaxed_in": "r²SCAN+U (U = 1 eV on V)", "starting_structure": "a calculated one from the Alexandria database"}, "ground_state": {"method": "r²SCAN+U", "program": "dft", "energy_above_hull_meV_per_atom": 5, "band_gap_eV": 1.98, "magnetic_order": "antiferromagnetic"}, "run_times": {"this_property": ["HSE06 single point with band energies (16 atoms, 30 k-points, bands at 6 k-points, spin-polarised): 77 s on 16 vCPUs (Intel Xeon)."]}}